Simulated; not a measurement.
{"formula": "RbN3", "space_group": "I4/mcm", "property": "effective masses", "method": {"name": "r²SCAN without spin–orbit coupling or phonons, as the bare bands' conductivity masses, averaged over each edge's carriers at 300 K", "program": "The DFT code and BoltzTraP2 26.3.1", "known_error": "In our tests against HSE06 with spin–orbit coupling, r²SCAN's mean masses were 8% off for the electrons of 12 semiconductors and 13% off for the holes of nine, which were mostly too light."}, "notes": ["A carrier's mass is the harmonic mean over directions.", "The distance to the next band is the least at one k-point, among the states within 0.1 eV of the edge.", "Coordinates of k are in the reciprocal axes of the conventional cell.", "The remaining notes are on the crystal's structure and ground state.", "r²SCAN makes azides too stable beside N₂. So an azide can seem stable though the real one would release energy by giving off N₂.", "The gap in r²SCAN is typically 20 to 30% too narrow, by our tests."], "values": {"electron_mass_mₑ": 1.2, "electron_masses_by_direction_mₑ": {"in the ab plane": 0.87, "along c": 3.3}, "electron_density_of_states_mass_mₑ": 1.3, "effective_density_of_conduction_states_at_300_K_per_cm3": 3.8e+19, "conduction_bottom_at": "zone-boundary point k = (0, 0, 1)", "distance_to_the_next_conduction_band_eV": 0.13, "hole_mass_mₑ": 2.5, "hole_masses_by_direction_mₑ": {"in the ab plane": 1.7, "along c": 19}, "hole_density_of_states_mass_mₑ": 3.1, "effective_density_of_valence_states_at_300_K_per_cm3": 1.4e+20, "valence_top_at": "zone-boundary point k = (0, 0, 1)", "distance_to_the_next_valence_band_eV": 0.2}, "structure": {"cell": {"a": 6.314, "c": 7.481}, "sites": [["Rb", "4a", 0, 0, 0.25], ["N", "4d", 0, 0.5, 0], ["N", "8h", 0.1318, 0.6318, 0]], "relaxed_in": "r²SCAN", "starting_structure": "a measured one from the Crystallography Open Database"}, "ground_state": {"method": "r²SCAN", "program": "dft", "energy_above_hull_meV_per_atom": 0, "magnetic_order": "none"}, "run_times": {"this_property": ["r²SCAN single point with band energies, 3 runs (8 atoms, 75 k-points): from 7 s (bands at 40 k-points) to 10 s (bands at 169 k-points) on 4 vCPUs (AMD EPYC), summing to 25 s.", "r²SCAN single point with band energies, 2 runs (8 atoms, 75 k-points, bands at 320 k-points): 7 to 8 s each on 16 vCPUs (AMD EPYC).", "BoltzTraP2, band interpolation and Boltzmann transport (8 atoms, 6 bands, 261 irreducible k-points): 5 s on 4 vCPUs (AMD EPYC).", "Together these used 6.0 vCPU-minutes."]}}